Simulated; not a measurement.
{"title": "The residual resistivity of RhAl (CsCl type) with Cl on sites of Rh, 6.1 for each 100 of all its sites, which is 12% of its Rh sites", "composition, at.%": {"Rh": 43.9, "Al": 50.0, "Cl": 6.1}, "the perfect crystal": "RhAl (CsCl type), Pm-3m (221)", "series": ["The residual resistivity of RhAl (CsCl type) with Cl on sites of Rh", "The residual resistivity of RhAl (CsCl type) with defects, about 6 for each 100 of all the crystal's sites", "The residual resistivity of aluminides with Cl on sites of the other element, about 6 for each 100 of all the crystal's sites"], "method": "The Kubo–Greenwood formula, summed by our own script on the levels and velocities of plane-wave PAW DFT in VASP 6.6.1, in r²SCAN, PBEsol and LDA, all on structures that PBEsol relaxed at 400 eV on 2×2×2 k-points. Each method has one self-consistent run on each cell, on 8 other inequivalent k-points, at 400 eV, with a Gaussian smearing of 0.1 eV and the PBE PAW datasets Al, Cl and Rh. The runs have no spin, and no moments were tried. A periodic cell conducts perfectly by itself, so each one's conductivity, as a mean over directions, was summed with an added scattering rate η of 0.1 to 0.5 eV (a Lorentzian's half width), and fitted to 1/(ρ + aη) + cη. The result is the cells' mean ρ, and the extrapolation is our own. The atoms are at rest, so it leaves out phonons, as well as grain boundaries, surfaces, spin–orbit coupling and localisation beyond the cell.", "structures found by": "Three supercells of different shapes each had 106 Rh and 106 Al sites. In each, 13 random Rh atoms were replaced by Cl. Each cell was shaken and relaxed on the learned potential PET-MAD, and PBEsol then relaxed its atoms and its cell. The disorder is frozen in, and wasn't annealed. We didn't calculate whether the crystal would hold so much, or would hold it in this form, so a real film may instead have other defects, clusters or a second phase.", "our tests": "We compared about 680 of our results with about 3 defects for each 100 sites, in PBEsol, with the dilute limit by another method and program, which they needn't match exactly. In hosts with ample carriers, about 530 defects with no spin gave a median of 0.99 times that limit, with four fifths between 0.78 and 1.22 times, and all between 0.3 and 2.5. Another 70 weak scatterers, whose limit is under 5 µΩ·cm, gave 0.8 to 2.3 times, and 34 that were run with spin 0.2 to 1.9. In semimetals and other hosts with few carriers, 46 gave 0.1 to 3.3 times. That leaves out the cases that we call unresolved and ten whose guests lay in another place, and no larger amount was compared. The functionals share these errors, so their spread is no bound on them.", "lab check": "This method narrowly passed its lab check on crystals. r²SCAN (or PBEsol, for three with moments) was off by a factor of 1.32 on average, where our limit for passing is 1.35, against the measured residual resistivities of 21 crystals with 2 to 26% of vacancies or solutes. It gave 0.6 to 1.3 times the measured value, but 3.5 times for one nitride whose perfect crystal is unstable. It put in the right order all ten pairs that differ only in amount, and whose measured values differ by over 20%. None had interstitials or exchanged atoms, and none was of NiAl, TiN, Ru, Mo, Rh or Ir.", "doubts": ["Some of these results are doubtful; see the notes after them."], "results": {"r²SCAN": {"the residual resistivity, in µΩ·cm": 187, "the same from each cell alone, µΩ·cm": [193, 206, 161], "the same from η of 0.2 to 0.6 eV, µΩ·cm": 195, "the same for the perfect crystal, which should give zero, µΩ·cm": 0.7, "states at the Fermi level, per eV and atom": 0.24, "the perfect crystal's states there": 0.23}, "PBEsol": {"the residual resistivity, in µΩ·cm": 186, "the same from each cell alone, µΩ·cm": [191, 204, 164], "the same from η of 0.2 to 0.6 eV, µΩ·cm": 192, "the same for the perfect crystal, which should give zero, µΩ·cm": 0.7, "states at the Fermi level, per eV and atom": 0.26, "the perfect crystal's states there": 0.25}, "LDA": {"the residual resistivity, in µΩ·cm": 185, "the same from each cell alone, µΩ·cm": [191, 203, 163], "the same from η of 0.2 to 0.6 eV, µΩ·cm": 191, "the same for the perfect crystal, which should give zero, µΩ·cm": 0.7, "states at the Fermi level, per eV and atom": 0.26, "the perfect crystal's states there": 0.25}}, "the methods' range, as % of their mean": 1, "the resistivity over the number of defects for each 100 of all the sites, µΩ·cm": {"r²SCAN": 30, "PBEsol": 30, "LDA": 30}, "each element's rough share of the states at the Fermi level within the atoms' spheres, in r²SCAN, %": {"Rh": 90, "Al": 7, "Cl": 3}, "the relaxed cells, in PBEsol": {"density, g/cm³": 7.36, "the perfect crystal's density, g/cm³": 8.22, "swelling over the perfect crystal with as many sites, % by volume (unsure by 0.5 points or more)": 4.6, "the largest principal strain of any cell against the perfect crystal, at equal volumes, % (unsure by up to 2 points)": 1.4, "rms move of the atoms from their sites, Å": 0.24, "shortest and typical distance from an atom of the first element to the nearest of the second, Å": {"Cl–Cl": [2.7, 2.86], "Cl–Rh": [2.38, 2.5], "Cl–Al": [2.2, 2.33], "Rh–Rh": [2.84, 2.94], "Rh–Al": [2.37, 2.51], "Al–Al": [2.57, 2.9]}}, "the first cell": {"vectors, Å": [[-0.005, -12.081, 5.937], [3.058, -6.055, -11.906], [15.258, 3.027, 2.968]], "atoms, Å": [["Al", 4.56, -10.46, -7.47], ["Al", 4.6, -16.56, -4.51], ["Al", 4.52, -13.53, -4.47], ["Al", 4.53, -13.54, -1.57], ["Al", 4.54, -10.53, -4.46], ["Al", 4.65, -10.64, -1.53], ["Al", 4.54, -10.59, 1.33], ["Al", 4.51, -10.99, 4.36], ["Al", 4.63, -7.45, -7.41], ["Al", 4.51, -7.59, -4.47], ["Al", 4.77, -7.5, -1.57], ["Al", 4.89, -7.74, 1.6], ["Al", 4.57, -7.18, 4.51], ["Al", 4.4, -4.62, -7.53], ["Al", 4.36, -4.53, -4.39], ["Al", 4.52, -4.62, -1.41], ["Al", 4.67, -4.43, 1.53], ["Al", 7.65, -10.46, -7.44], ["Al", 4.54, -13.7, 1.43], ["Al", 4.56, -1.64, -1.52], ["Al", 4.62, -1.53, 1.49], ["Al", 7.65, -16.64, -4.53], ["Al", 7.47, -13.74, -4.61], ["Al", 7.71, -13.49, -1.58], ["Al", 7.59, -10.44, -4.5], ["Al", 7.67, -10.54, -1.51], ["Al", 7.47, -10.41, 1.57], ["Al", 7.76, -10.69, 4.37], ["Al", 7.61, -7.49, -7.42], ["Al", 7.73, -7.58, -4.44], ["Al", 7.73, -7.55, -1.5], ["Al", 7.68, -7.55, 1.5], ["Al", 7.71, -7.49, 4.45], ["Al", 10.83, -13.66, -4.53], ["Al", 7.83, -4.59, -7.54], ["Al", 8.0, -4.27, -4.24], ["Al", 7.62, -4.6, -1.43], ["Al", 7.67, -4.52, 1.5], ["Al", 10.69, -10.52, -7.45], ["Al", 7.36, -13.8, 1.25], ["Al", 7.41, -1.49, -1.45], ["Al", 7.64, -1.52, 1.49], ["Al", 10.71, -7.53, -7.42], ["Al", 7.65, 1.5, 1.48], ["Al", 10.71, -13.58, -1.55], ["Al", 10.78, -10.47, -4.49], ["Al", 10.69, -10.58, -1.53], ["Al", 10.73, -10.51, 1.46], ["Al", 10.66, -10.62, 4.4], ["Al", 10.73, -7.51, -4.47], ["Al", 10.71, -7.56, -1.49], ["Al", 10.68, -7.56, 1.49], ["Al", 10.68, -7.53, 4.45], ["Al", 13.64, -13.46, -4.55], ["Al", 10.7, -4.52, -7.47], ["Al", 10.75, -4.5, -4.48], ["Al", 10.78, -4.61, -1.49], ["Al", 10.69, -4.56, 1.49], ["Al", 10.67, -4.53, 4.45], ["Al", 10.87, -1.6, -4.57], ["Al", 10.9, -1.42, -1.42], ["Al", 10.67, -1.54, 1.51], ["Al", 13.72, -7.55, -7.46], ["Al", 10.57, 1.4, 1.47], ["Al", 13.76, -13.57, -1.54], ["Al", 13.75, -10.53, -4.48], ["Al", 13.75, -10.54, -1.55], ["Al", 13.66, -10.62, 1.36], ["Al", 13.65, -10.68, 4.58], ["Al", 13.75, -7.51, -4.5], ["Al", 13.73, -7.53, -1.52], ["Al", 13.69, -7.57, 1.48], ["Al", 13.81, -7.5, 4.56], ["Al", 13.79, -7.49, 7.4], ["Al", 13.74, -4.54, -7.49], ["Al", 13.77, -4.52, -4.49], ["Al", 13.75, -4.53, -1.49], ["Al", 13.67, -4.58, 1.49], ["Al", 13.69, -4.58, 4.5], ["Al", 16.7, -10.47, -4.49], ["Al", 13.75, -1.51, -4.49], ["Al", 13.75, -1.54, -1.5], ["Al", 13.71, -1.55, 1.52], ["Al", 13.59, -1.57, 4.43], ["Al", 13.85, 1.33, 1.61], ["Al", 16.61, -4.36, -7.53], ["Al", 16.76, -13.55, -1.53], ["Al", 16.72, -10.5, -1.52], ["Al", 16.84, -10.62, 1.4], ["Al", 1.54, -13.71, 1.54], ["Al", 16.77, -7.48, -4.51], ["Al", 16.73, -7.51, -1.52], ["Al", 1.38, -10.71, -1.44], ["Al", 1.54, -10.6, 1.3], ["Al", 1.57, -10.99, 4.42], ["Al", 16.75, -4.49, -4.48], ["Al", 16.74, -4.52, -1.5], ["Al", 1.29, -7.52, -1.53], ["Al", 1.23, -7.68, 1.52], ["Al", 4.57, -13.2, -7.37], ["Al", 16.76, -1.52, -4.49], ["Al", 1.48, -4.59, -4.45], ["Al", 1.53, -4.63, -1.38], ["Al", 1.57, -4.55, 1.46], ["Al", 1.49, -1.64, -1.44], ["Al", 4.68, -7.45, -10.37], ["Cl", 3.05, -8.79, -0.68], ["Cl", 3.17, -6.42, 0.66], ["Cl", 6.14, -15.09, -6.51], ["Cl", 5.57, -9.1, 3.76], ["Cl", 6.3, -5.68, -5.25], ["Cl", 6.07, -3.31, -6.52], ["Cl", 9.1, -12.19, -3.52], ["Cl", 9.11, -12.38, 2.32], ["Cl", 9.19, -2.67, -2.32], ["Cl", 15.11, -14.99, -3.65], ["Cl", 15.1, -9.59, 3.04], ["Cl", 0.62, -9.06, 3.72], ["Cl", 15.24, 0.03, 3.65], ["Rh", 18.26, -8.91, -6.0], ["Rh", 3.12, -18.01, -5.87], ["Rh", 2.9, -14.97, -5.86], ["Rh", 3.07, -15.09, -3.01], ["Rh", 2.99, -12.0, -5.96], ["Rh", 2.94, -12.03, -3.0], ["Rh", 3.13, -12.22, -0.08], ["Rh", 2.97, -12.14, 2.83], ["Rh", 3.05, -8.95, -8.83], ["Rh", 3.03, -9.03, -5.97], ["Rh", 3.0, -9.07, -3.07], ["Rh", 3.02, -9.08, 2.71], ["Rh", 3.0, -6.05, -8.95], ["Rh", 2.98, -6.07, -5.99], ["Rh", 3.01, -6.11, -2.99], ["Rh", 3.05, -6.0, 3.06], ["Rh", 2.93, -3.11, -5.93], ["Rh", 2.97, -3.1, -2.91], ["Rh", 3.15, -3.06, 0.02], ["Rh", 3.11, -0.16, -0.02], ["Rh", 6.09, -15.09, -3.04], ["Rh", 6.11, -11.92, -5.89], ["Rh", 6.03, -12.1, -3.01], ["Rh", 6.2, -12.0, -0.05], ["Rh", 6.02, -12.27, 2.89], ["Rh", 6.11, -9.02, -8.93], ["Rh", 6.08, -9.0, -5.98], ["Rh", 6.13, -9.05, -3.03], ["Rh", 6.23, -8.99, -0.08], ["Rh", 6.3, -9.03, 6.03], ["Rh", 6.15, -5.97, -8.96], ["Rh", 6.15, -6.03, -2.89], ["Rh", 6.22, -6.04, 0.0], ["Rh", 6.15, -5.92, 2.94], ["Rh", 5.98, -3.16, -2.95], ["Rh", 6.17, -3.05, 0.04], ["Rh", 6.13, -2.95, 3.01], ["Rh", 6.12, 0.01, 0.0], ["Rh", 9.09, -15.16, -3.05], ["Rh", 9.21, -12.01, -6.02], ["Rh", 9.2, -12.07, -0.09], ["Rh", 9.18, -9.01, -5.94], ["Rh", 9.22, -9.01, -2.98], ["Rh", 9.23, -9.08, 0.0], ["Rh", 9.15, -9.0, 2.97], ["Rh", 9.25, -9.1, 5.89], ["Rh", 9.2, -6.11, -8.96], ["Rh", 9.29, -6.03, -5.98], ["Rh", 9.22, -6.05, -2.98], ["Rh", 9.25, -6.05, -0.01], ["Rh", 9.17, -5.99, 2.97], ["Rh", 9.29, -2.98, -6.02], ["Rh", 9.19, -3.06, 0.09], ["Rh", 9.15, -3.0, 3.0], ["Rh", 9.16, -0.07, 0.01], ["Rh", 12.09, -15.12, -2.98], ["Rh", 12.18, -12.02, -5.97], ["Rh", 12.31, -12.05, -2.99], ["Rh", 12.19, -12.08, -0.06], ["Rh", 12.3, -12.08, 2.96], ["Rh", 12.23, -9.02, -5.97], ["Rh", 12.22, -9.03, -2.99], ["Rh", 12.24, -9.05, -0.03], ["Rh", 12.13, -9.06, 2.95], ["Rh", 12.21, -9.07, 5.82], ["Rh", 12.17, -6.06, -8.9], ["Rh", 12.28, -6.02, -5.95], ["Rh", 12.24, -6.03, -2.99], ["Rh", 12.23, -6.07, -0.01], ["Rh", 12.15, -6.08, 2.98], ["Rh", 12.15, -6.01, 5.95], ["Rh", 12.32, -3.04, -6.0], ["Rh", 12.3, -3.04, -3.01], ["Rh", 12.2, -3.06, 0.0], ["Rh", 12.13, -3.08, 2.96], ["Rh", 12.21, -0.01, 0.07], ["Rh", 12.09, -0.08, 2.96], ["Rh", 15.26, -11.95, -3.0], ["Rh", 15.25, -12.07, -0.05], ["Rh", 15.24, -12.17, 2.91], ["Rh", 15.22, -9.04, -5.99], ["Rh", 15.23, -8.95, -3.05], ["Rh", 15.21, -9.06, -0.11], ["Rh", 15.15, -9.25, 6.08], ["Rh", 15.28, -6.01, -6.0], ["Rh", 15.25, -6.0, -3.01], ["Rh", 15.22, -6.07, -0.04], ["Rh", 15.1, -6.1, 2.94], ["Rh", 15.25, -2.98, -5.95], ["Rh", 15.26, -3.03, -2.96], ["Rh", 15.2, -3.04, 0.01], ["Rh", 15.11, -3.12, 2.96], ["Rh", 15.24, -0.13, -0.01]]}, "notes_on_the_results": {"doubts": ["In the relaxation up to 14 of a cell's atoms on sites moved by over 0.6 Å, so many of its defects may have changed their form, and the name says only how they began."]}, "run_times": ["relaxations with the learned potential PET-MAD, and not DFT, 4 runs (212 atoms): 36 to 815 s each on 4 vCPUs (AMD EPYC, Intel Xeon).", "PBEsol relaxation, in VASP, 5 runs (212 atoms): 643 to 4,784 s each on 32 vCPUs (AMD EPYC, Intel Xeon).", "r²SCAN single point with optical matrix elements, in VASP, 6 runs (212 atoms): 1,139 to 2,784 s each on 32 vCPUs (AMD EPYC, Intel Xeon).", "PBEsol single point with optical matrix elements, in VASP, 6 runs (212 atoms): 793 to 2,042 s each on 32 vCPUs (AMD EPYC, Intel Xeon).", "LDA single point with optical matrix elements, in VASP, 6 runs (212 atoms): 850 to 1,844 s each on 32 vCPUs (AMD EPYC, Intel Xeon)."]}